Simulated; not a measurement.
{"material": "amorphous SiO₂/largely crystalline HfO₂ with an oxide layer of 75% Ho and 25% U", "family": "dipole layers between amorphous silica and largely crystalline hafnia", "design": {"dopant": "U", "codopant": "Ho", "share": 75}, "added_cations_1e14_per_cm2": {"Ho": 5.44, "U": 1.81}, "method": "Learned potentials made this structure. NEP89 quenched the two films, and PET-MAD relaxed them, and then, with every mass set to 25 u, melted the middle of the stack at 5000 K, held it at 3200 K for 4.5 ps, cooled it to 1400 K in 9 ps and then to 100 K, and relaxed it. r²SCAN in our DFT code at 500 eV (PAW, Γ point, dipole correction) then relaxed it for up to 12 steps, towards 0.12 eV/Å. Atoms tagged 0 stayed where the potentials put them, and those tagged 2 moved as one body. The undoped stacks' and crystalline oxides' values were calculated beforehand in our DFT code, with the same PAW files. A threshold shift is the vacuum step of a blank, which is the same stack with a layer of HfO₂, less this stack's. The learned potential is poor for open 4f shells, so it melted Y in place of Ho, and only the DFT relaxation tells the two apart. There Ho is trivalent, with its 4f electrons held in the core, so their levels are left out of the gap.", "check_against_measurements": "This method missed its check: for six elements, differences between mean shifts were 0.32 V off, where 0.25 was allowed and predicting no change gives 0.44. That supports a large change's direction, and not its size. The other quantities are unchecked. No measured shift was compared for Ho. No measured shift was compared for U.", "limits": "There is no silicon channel, gate metal or fixed charge, and the layer was put at the interface by hand. The potentials have no explicit long-range electrostatics. PET-MAD's energies favour large dipoles more than r²SCAN's do, so it probably exaggerates differences between layers. The slab's free faces can set its gap. The melt's height is fixed by an assumed volume for each oxide, which the added thickness mostly repeats.", "note": "This is one small glass. Its step scatters from glass to glass by 0.6 to 1.2 V, depending on the layer, so only the mean of many is a prediction. A state's shares are as our DFT code divides it among the atoms, and another division would give other shares.", "caution": "Some of these results are doubtful; see the notes after them.", "zero_of_the_shifts": "The blank only adds HfO₂ to HfO₂, which should shift nothing, yet its vacuum step lies 0.26 ± 0.05 V from that of the stack with no layer, for an unknown cause. So the zero of these shifts is unsure by about that much, and those from the blank were mostly more negative than the measured ones. This layer's mean shift is negative from the blank and positive from the stack with no layer, so the calculation doesn't show which way it moves a threshold.", "threshold_shift_of_all_cells_V": {"mean": -0.225, "standard_error": 0.073, "cells": 126, "mean_from_the_stack_with_no_layer": 0.042}, "r2SCAN": {"vacuum_step_hafnia_less_silica_eV": -0.359, "slab_gap_eV": 1.816, "highest_filled_state_shares": {"O": 0.95, "Si": 0.0, "Hf": 0.05, "Ho": 0.0, "U": 0.0}, "lowest_empty_state_shares": {"O": 0.16, "Si": 0.0, "Hf": 0.01, "Ho": 0.0, "U": 0.83}, "threshold_shift_V": -1.19, "largest_force_left_eV_per_angstrom": 0.091, "dopants": {"Ho": {"effective_coordination_number": 5.32, "oxygen_bond_angstrom": 2.268, "share_of_its_oxygens_on_Si": 0.5, "share_of_its_oxygens_on_Hf": 0.38}, "U": {"effective_coordination_number": 5.23, "oxygen_bond_angstrom": 2.076, "share_of_its_oxygens_on_Si": 0.09, "share_of_its_oxygens_on_Hf": 0.64}}, "Si_O_Si_bridges": 42, "oxygens_on_one_Si": 12, "O_O_bonds": 0}, "structure_from_the_learned_potentials": {"cell_angstrom": [10.5, 10.5, 30.0], "elements": "O O Si O O O O O O O Si O O O Si Si O O Si Si O O Si Si O O Si O Si Si O Si Si Si Si Si O Si Si O Si O Si O O O O O Si O O O O O O Si O O O O O O O Si O O Si O O O O O Hf O O Hf O O O O O Hf Hf Hf O Hf O O O O Hf O O O Hf O O Hf Hf O O O O O O O Hf O O O Hf Hf Hf O O O O O O O O Hf O O O Hf Hf Hf O Hf O Hf O O Hf O O O O Hf Hf Hf O O O Ho O Ho O O O O O O U O U O O O O Ho O Ho Ho O Ho", "tags": "01011101001011010000100101111100011100000000010100001111011111011111100021121221221111222221221111221121121221112112212122112112122221121122122111111111111111111111111", "positions_angstrom": [[8.918, 8.432, 8.564], [2.5, 9.173, 12.63], [9.775, 1.052, 7.331], [7.862, 10.069, 10.244], [9.774, 8.447, 11.083], [6.004, 0.775, 11.585], [4.837, 8.443, 8.162], [8.89, 6.408, 12.54], [6.283, 1.078, 8.778], [0.777, 1.049, 6.743], [6.468, 8.673, 14.677], [5.702, 6.305, 5.734], [1.269, 10.156, 10.468], [4.87, 6.479, 10.112], [7.134, 6.383, 6.606], [1.809, 5.122, 11.409], [3.78, 4.45, 5.479], [2.109, 9.531, 5.619], [1.842, 8.138, 6.46], [5.511, 2.351, 8.133], [6.89, 9.592, 15.975], [2.535, 3.349, 7.433], [4.111, 5.93, 6.13], [6.345, 0.643, 13.201], [6.579, 3.515, 7.91], [1.275, 3.883, 12.363], [0.589, 1.053, 10.086], [4.026, 3.229, 12.872], [10.248, 7.255, 12.067], [8.485, 8.596, 10.107], [4.159, 5.885, 7.754], [8.142, 3.76, 7.632], [2.794, 3.078, 9.002], [10.431, 2.955, 12.409], [3.641, 1.674, 13.127], [8.213, 3.731, 10.611], [8.94, 2.442, 7.031], [2.239, 0.499, 6.317], [9.228, 8.556, 6.974], [8.087, 7.658, 6.204], [5.133, 6.892, 8.597], [8.111, 5.044, 6.607], [3.501, 2.99, 6.168], [4.367, 2.756, 9.202], [4.866, 2.257, 6.658], [0.057, 1.601, 11.522], [2.849, 6.98, 5.811], [7.126, 4.856, 11.04], [3.508, 9.333, 8.492], [3.264, 0.193, 7.598], [6.653, 6.576, 8.149], [2.259, 8.384, 8.029], [7.436, 7.495, 10.697], [3.165, 1.019, 11.709], [2.347, 1.646, 14.129], [2.7, 10.021, 11.286], [0.204, 7.961, 6.517], [2.538, 4.39, 10.091], [7.713, 2.231, 10.594], [6.19, 6.15, 12.843], [4.987, 8.108, 14.697], [0.321, 7.793, 13.478], [8.663, 4.085, 9.143], [6.93, 0.861, 10.278], [3.671, 9.557, 10.077], [4.86, 0.858, 13.824], [7.417, 6.328, 11.825], [1.723, 2.018, 9.482], [7.522, 7.438, 14.779], [9.102, 10.183, 6.722], [2.8, 1.732, 5.386], [9.939, 0.973, 8.951], [10.344, 7.943, 24.187], [8.506, 0.041, 20.933], [5.143, 10.281, 20.908], [6.843, 2.695, 24.19], [9.016, 2.845, 20.066], [1.596, 3.988, 24.562], [3.343, 1.22, 22.8], [10.053, 5.595, 18.781], [10.342, 9.194, 22.604], [3.343, 2.694, 24.188], [8.202, 6.47, 19.083], [10.332, 9.297, 20.357], [1.611, 5.066, 21.039], [10.312, 4.341, 20.363], [8.594, 1.549, 24.614], [3.343, 6.47, 22.802], [6.844, 6.47, 22.802], [8.592, 9.238, 24.562], [8.594, 5.357, 23.089], [8.688, 8.029, 20.353], [10.344, 6.472, 22.798], [1.592, 1.547, 24.612], [1.572, 2.191, 17.667], [6.159, 7.416, 19.675], [10.443, 8.53, 16.515], [8.142, 1.264, 19.219], [3.344, 7.944, 24.189], [5.093, 1.548, 24.613], [1.558, 10.416, 20.918], [2.221, 9.302, 15.49], [10.343, 1.221, 22.801], [0.901, 8.212, 19.143], [7.056, 4.903, 18.792], [5.094, 6.798, 24.614], [1.881, 8.9, 17.489], [6.842, 9.193, 22.605], [10.342, 3.945, 22.607], [6.789, 9.586, 13.373], [4.509, 7.027, 18.451], [6.823, 9.112, 20.49], [6.845, 7.942, 24.189], [5.907, 3.684, 15.425], [3.679, 8.875, 18.862], [5.089, 3.988, 24.562], [8.59, 3.99, 24.564], [2.545, 3.562, 16.689], [6.844, 1.22, 22.802], [5.091, 4.723, 20.942], [8.596, 6.797, 24.614], [5.093, 0.107, 23.089], [8.526, 5.272, 20.96], [3.429, 5.41, 18.942], [3.343, 3.944, 22.604], [3.263, 4.013, 20.412], [6.893, 3.892, 20.439], [1.592, 0.108, 23.087], [5.673, 6.531, 16.982], [5.093, 5.358, 23.09], [5.092, 9.238, 24.562], [8.592, 0.109, 23.089], [6.843, 3.943, 22.606], [7.218, 9.91, 18.699], [3.333, 0.107, 19.99], [1.591, 9.238, 24.56], [9.511, 0.112, 15.157], [1.232, 3.507, 19.106], [3.343, 9.192, 22.605], [10.343, 2.694, 24.19], [8.852, 1.969, 15.333], [1.592, 5.358, 23.09], [1.592, 6.797, 24.614], [3.407, 2.117, 19.822], [2.901, 5.817, 12.374], [2.498, 4.024, 14.54], [9.849, 10.386, 18.657], [1.584, 5.428, 17.583], [7.444, 1.614, 13.867], [8.134, 1.278, 17.141], [2.275, 0.339, 18.093], [2.858, 7.187, 17.057], [9.367, 3.9, 11.686], [10.17, 2.629, 13.927], [8.643, 9.564, 17.013], [0.642, 6.212, 11.158], [6.207, 5.491, 15.264], [1.124, 5.681, 15.384], [4.105, 5.538, 14.809], [8.214, 4.994, 15.422], [10.5, 2.302, 16.596], [9.617, 6.689, 15.173], [8.328, 7.555, 17.41], [2.994, 7.474, 14.41], [1.028, 10.26, 14.107], [6.476, 2.128, 19.731], [4.775, 4.963, 11.592]]}, "structure_after_r2SCAN": {"cell_angstrom": [10.5, 10.5, 30.0], "elements": "O O Si O O O O O O O Si O O O Si Si O O Si Si O O Si Si O O Si O Si Si O Si Si Si Si Si O Si Si O Si O Si O O O O O Si O O O O O O Si O O O O O O O Si O O Si O O O O O Hf O O Hf O O O O O Hf Hf Hf O Hf O O O O Hf O O O Hf O O Hf Hf O O O O O O O Hf O O O Hf Hf Hf O O O O O O O O Hf O O O Hf Hf Hf O Hf O Hf O O Hf O O O O Hf Hf Hf O O O Ho O Ho O O O O O O U O U O O O O Ho O Ho Ho O Ho", "tags": "01011101001011010000100101111100011100000000010100001111011111011111100021121221221111222221221111221121121221112112212122112112122221121122122111111111111111111111111", "positions_angstrom": [[8.918, 8.432, 8.564], [2.319, 9.126, 12.568], [9.775, 1.052, 7.331], [7.784, 9.995, 10.248], [9.708, 8.399, 11.099], [5.944, 0.852, 11.523], [4.837, 8.443, 8.162], [8.786, 6.3, 12.459], [6.283, 1.078, 8.778], [0.777, 1.049, 6.743], [6.317, 8.582, 14.431], [5.702, 6.305, 5.734], [1.261, 10.102, 10.348], [4.853, 6.476, 10.1], [7.134, 6.383, 6.606], [1.722, 5.106, 11.308], [3.78, 4.45, 5.479], [2.109, 9.531, 5.619], [1.842, 8.138, 6.46], [5.511, 2.351, 8.133], [6.759, 9.488, 15.742], [2.535, 3.349, 7.433], [4.111, 5.93, 6.13], [6.32, 0.639, 13.122], [6.579, 3.515, 7.91], [1.235, 3.842, 12.249], [0.604, 1.022, 10.052], [3.955, 3.203, 12.754], [10.161, 7.134, 12.001], [8.44, 8.545, 10.096], [4.159, 5.885, 7.754], [8.142, 3.76, 7.632], [2.794, 3.078, 9.002], [10.416, 2.891, 12.358], [3.624, 1.656, 13.082], [8.18, 3.662, 10.59], [8.94, 2.442, 7.031], [2.239, 0.499, 6.317], [9.228, 8.556, 6.974], [8.087, 7.658, 6.204], [5.133, 6.892, 8.597], [8.111, 5.044, 6.607], [3.501, 2.99, 6.168], [4.367, 2.756, 9.202], [4.866, 2.257, 6.658], [0.075, 1.517, 11.509], [2.849, 6.98, 5.811], [7.036, 4.74, 10.99], [3.508, 9.333, 8.492], [3.264, 0.193, 7.598], [6.653, 6.576, 8.149], [2.259, 8.384, 8.029], [7.399, 7.405, 10.612], [3.092, 0.947, 11.708], [2.347, 1.649, 14.105], [2.64, 9.961, 11.246], [0.204, 7.961, 6.517], [2.519, 4.405, 10.022], [7.816, 2.131, 10.526], [6.071, 6.085, 12.725], [4.794, 8.158, 14.376], [0.283, 7.536, 13.417], [8.663, 4.085, 9.143], [6.919, 0.828, 10.258], [3.671, 9.516, 10.082], [4.85, 0.863, 13.777], [7.319, 6.236, 11.727], [1.73, 2.019, 9.491], [7.341, 7.318, 14.56], [9.102, 10.183, 6.722], [2.8, 1.732, 5.386], [9.939, 0.973, 8.951], [10.154, 7.765, 23.873], [8.341, -0.138, 20.63], [4.974, 10.128, 20.595], [6.654, 2.517, 23.875], [8.875, 2.694, 19.773], [1.407, 3.81, 24.247], [3.154, 1.042, 22.486], [9.846, 5.432, 18.471], [10.153, 9.016, 22.289], [3.154, 2.516, 23.873], [8.006, 6.315, 18.756], [10.155, 9.087, 20.078], [1.419, 4.981, 20.736], [10.12, 4.211, 20.079], [8.404, 1.371, 24.3], [3.154, 6.293, 22.488], [6.655, 6.292, 22.487], [8.403, 9.06, 24.247], [8.405, 5.18, 22.775], [8.501, 7.853, 20.039], [10.155, 6.294, 22.484], [1.403, 1.369, 24.298], [1.604, 2.121, 17.488], [5.974, 7.274, 19.371], [10.273, 8.382, 16.269], [7.969, 1.133, 18.975], [3.154, 7.766, 23.875], [4.904, 1.37, 24.299], [1.361, 10.25, 20.608], [2.012, 9.296, 15.306], [10.154, 1.043, 22.487], [0.722, 7.988, 18.869], [6.848, 4.748, 18.446], [4.905, 6.62, 24.299], [1.704, 8.795, 17.261], [6.653, 9.015, 22.291], [10.153, 3.767, 22.293], [6.743, 9.566, 13.198], [4.315, 6.944, 18.171], [6.648, 8.955, 20.19], [6.656, 7.765, 23.874], [5.674, 3.574, 15.22], [3.48, 8.745, 18.617], [4.9, 3.81, 24.248], [8.401, 3.812, 24.249], [2.504, 3.551, 16.528], [6.654, 1.043, 22.488], [4.903, 4.582, 20.632], [8.407, 6.619, 24.3], [4.904, -0.071, 22.774], [8.314, 5.124, 20.636], [3.255, 5.344, 18.689], [3.154, 3.766, 22.29], [3.054, 3.915, 20.118], [6.69, 3.765, 20.125], [1.403, -0.07, 22.772], [5.502, 6.545, 16.681], [4.904, 5.18, 22.775], [4.904, 9.06, 24.248], [8.403, -0.069, 22.774], [6.654, 3.765, 22.292], [7.072, 9.764, 18.403], [3.152, -0.015, 19.728], [1.402, 9.06, 24.246], [9.421, 0.088, 15.009], [1.103, 3.45, 18.861], [3.154, 9.014, 22.29], [10.154, 2.516, 23.875], [8.794, 1.986, 15.253], [1.403, 5.18, 22.775], [1.403, 6.62, 24.3], [3.172, 2.004, 19.474], [2.782, 5.845, 12.26], [2.388, 3.992, 14.438], [9.69, 10.181, 18.36], [1.387, 5.353, 17.4], [7.431, 1.616, 13.746], [7.997, 1.221, 16.938], [2.14, 0.203, 17.851], [2.672, 7.1, 16.744], [9.299, 3.822, 11.705], [10.241, 2.509, 13.874], [8.517, 9.426, 16.752], [0.503, 6.12, 11.008], [6.042, 5.354, 15.084], [0.886, 5.465, 15.261], [3.981, 5.498, 14.614], [8.058, 4.757, 15.212], [10.477, 2.188, 16.487], [9.444, 6.508, 15.015], [8.188, 7.36, 17.068], [2.805, 7.479, 14.233], [0.935, 10.434, 13.981], [6.298, 1.983, 19.461], [4.647, 4.946, 11.541]]}, "notes_on_the_results": {"known_limit": "Where our DFT code holds a lanthanide's 4f shell in the core, it uses pslibrary's PAW files with an added f projector. That projector was set by agreement with VASP, so a repeat in VASP isn't wholly independent. "}, "run_times": ["melt and quench of 2 cells with the learned potential PET-MAD, 64 runs (167 atoms): 2,405 to 5,706 s each on 4 vCPUs (AMD EPYC, Intel Xeon).", "r²SCAN relaxation in our DFT code, 128 runs (167 atoms): 357 to 2,439 s each on 16 vCPUs (AMD EPYC, Intel Xeon).", "HSE06 single point in our DFT code, 4 runs (167 atoms): 671 to 1,507 s each on 16 vCPUs (AMD EPYC, Intel Xeon)."]}